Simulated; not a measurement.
{"formula": "C6H11Cd2Cl5N2O3", "space_group": "P-1", "property": "orbital make-up of the electronic states", "method": {"name": "r²SCAN+rVV10, with Löwdin's projections of the states", "program": "our DFT code", "known_error": "In our tests on 61 crystals, our DFT code and VASP agreed within 0.05 eV on a centre and 1 point on a share nine times in ten, but another choice of orbitals often changes a share by 10 to 60% of itself, and typically moves a centre by 0.1 eV, or by 0.3 for an early metal's d and 0.7 for a metal's p."}, "notes": ["Our DFT code projects the states on free atoms' orbitals, made orthogonal by Löwdin's method, and our own script averages over energy, so counts and shares are approximate.", "A shell's centre is the mean energy of the middle 80% of its filled states, over all its element's atoms, and its marks are the means around their 10% and 90% points. Its count includes its share of the bonds, so a formally empty shell has one too.", "In our tests against measurement (in arXiv:1505.05245 and arXiv:2007.11150), r²SCAN put the d states of Zn and Cd 1.6 to 3.2 eV too high.", "Energies are from the valence-band top, and states are counted down to −12 eV, or −17 for Cd 4d. A shell may have gaps between its marks, so its centre is a mean and needn't be a level. Weight in a distant band can pull a mark far out, and the centre too.", "The shares of the highest filled and the lowest empty state are means over any states that are degenerate with them. Those within 0.3 eV can differ, since a flatter band nearby can outweigh that state.", "The rest of the states lies in shells that aren't named, such as most elements' outer s, or in no orbital, as between the atoms. Most metals' empty p shells aren't projected on, so their neighbours' counts and shares take in part of that weight.", "The remaining notes are on the crystal's structure and ground state.", "The gap in r²SCAN+rVV10 is typically 20 to 30% too narrow, by our tests."], "caution": "Some of these results are doubtful; see the notes after them.", "values": {"filled_shells": {"N 2p": {"electrons_per_atom": 3.0, "centre_eV": -5.78, "lower_mark_eV": -10.4, "upper_mark_eV": -1.6}, "H 1s": {"electrons_per_atom": 0.6, "centre_eV": -5.83, "lower_mark_eV": -9.3, "upper_mark_eV": -3.3}, "Cd 4d": {"electrons_per_atom": 10.0, "centre_eV": -6.32, "lower_mark_eV": -6.6, "upper_mark_eV": -5.6}, "C 2p": {"electrons_per_atom": 2.6, "centre_eV": -5.17, "lower_mark_eV": -9.0, "upper_mark_eV": -1.0}, "O 2p": {"electrons_per_atom": 4.8, "centre_eV": -3.91, "lower_mark_eV": -7.9, "upper_mark_eV": -1.1}, "Cl 3p": {"electrons_per_atom": 5.7, "centre_eV": -1.14, "lower_mark_eV": -3.0, "upper_mark_eV": -0.2}}, "shares_within_0.3_eV_of_the_valence_band_top_percent": {"Cl 3p": 82, "C 2p": 11, "Cd 4d": 4, "O 2p": 2, "N 2p": 1, "the rest": 1}, "shares_within_0.3_eV_of_the_conduction_band_bottom_percent": {"C 2p": 47, "N 2p": 24, "O 2p": 5, "H 1s": 4, "Cl 3p": 3, "the rest": 17}, "shares_of_the_highest_filled_state_percent": {"Cl 3p": 92, "Cd 4d": 7, "C 2p": 1}, "shares_of_the_lowest_empty_state_percent": {"C 2p": 51, "N 2p": 24, "O 2p": 7, "H 1s": 5, "Cl 3p": 1, "the rest": 12}}, "structure": {"cell": {"a": 7.478, "b": 10.089, "c": 10.269, "alpha": 73.44, "beta": 81.41, "gamma": 84.9}, "sites": [["N", "2i", 0.1843, 0.1914, 0.4764], ["N", "2i", 0.2366, -0.0084, 0.4371], ["H", "2i", -0.0118, 0.1005, 0.0844], ["H", "2i", 0.0348, 0.3546, 0.5345], ["H", "2i", 0.106, 0.3867, 0.3563], ["H", "2i", 0.1603, 0.1666, 0.2775], ["H", "2i", 0.2354, 0.132, 0.6866], ["H", "2i", 0.2154, 0.7886, 0.4323], ["H", "2i", 0.1855, 0.0562, 0.0314], ["H", "2i", 0.1936, 0.9179, 0.2751], ["H", "2i", 0.3033, 0.8748, 0.6364], ["H", "2i", 0.3781, 0.5703, 0.5118], ["H", "2i", 0.4096, 0.8711, 0.3314], ["Cd", "2i", 0.1517, 0.3511, 0.955], ["Cd", "2i", 0.3489, 0.6714, 0.0328], ["C", "2i", 0.1459, 0.3384, 0.458], ["C", "2i", 0.1893, 0.1237, 0.3814], ["C", "2i", 0.2305, 0.0999, 0.5958], ["C", "2i", 0.264, 0.974, 0.571], ["C", "2i", 0.2657, 0.8853, 0.3641], ["C", "2i", 0.3103, 0.4073, 0.4731], ["O", "2i", 0.1158, 0.1188, 0.0804], ["O", "2i", 0.2672, 0.5263, 0.4983], ["O", "2i", 0.4634, 0.3537, 0.4635], ["Cl", "2i", 0.0626, 0.6763, 0.2081], ["Cl", "2i", 0.1333, 0.6245, 0.8583], ["Cl", "2i", 0.3106, 0.9265, 0.9096], ["Cl", "2i", 0.3618, 0.3866, 0.1282], ["Cl", "2i", 0.4359, 0.316, 0.7975]], "relaxed_in": "r²SCAN+rVV10", "starting_structure": "a measured one from the Crystallography Open Database"}, "ground_state": {"method": "r²SCAN+rVV10", "program": "our DFT code", "energy_above_hull_meV_per_atom": 146, "magnetic_order": "none"}, "notes_on_the_results": {"notes": ["What a shell has below the lowest energy that is counted, as in the 2s bands of N, O and F, is left out, so its count can be short. That limit may run through a band here, so the marks and centres of N 2p may depend on it.", "The remaining notes are on the crystal's structure and ground state.", "Its volume ends 5% smaller than in the measured structure from which it began. The calculation leaves out thermal and zero-point expansion."]}, "run_times": {"this_property": ["Our DFT code, r²SCAN+rVV10 single point with density of states (58 atoms, 36 k-points, 288-point k-mesh for the density of states): 2.9 min on 16 vCPUs (AMD EPYC)."]}}